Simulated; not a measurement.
{"material": "amorphous Hf₀.₈B₀.₂O₁.₉ on GaN", "family": "amorphous insulators on GaN and silicon carbide", "design": {"channel": "GaN", "host": "Hf", "guest": "B", "share": 0.2, "nitrogen": 0}, "what": "one cell of amorphous Hf₀.₈B₀.₂O₁.₉", "formula": "Hf32B8O76", "method": "Quenched from the melt with the learned potential PET-MAD, which also gave the vibrations, and relaxed with its cell in r²SCAN (our DFT code). The gap with vibrations is from one snapshot, so its difference from the gap at rest is noisy. A gap is at Γ. It passes over one filled level for every 20 anions, and up to as many empty ones that are spread over fewer than ten atoms. The optical permittivity is from r²SCAN in VASP.", "check_against_measurements": {"summary": "Barriers for holes were compared with 18 photoemission values from three groups, mostly of simple oxides on GaN. A change of insulator within one group's values was 0.63 eV off, against 1.03 eV for predicting no change, but among the metal oxides alone it was hardly better than predicting no change. Barriers for electrons failed the same check (1.6 eV off, no better than no change), and oxynitrides, the interface's own dipole and the other properties are unchecked.", "properties": {"barrier for holes": {"bar": "missed, with an error in a change of 0.63 eV, where 0.5 was allowed and predicting no change gives 1.03", "least_change_taken_as_resolved": "0.65 eV"}}, "failed": {"barrier for electrons": "an error in a change of 1.63 eV, against a bar of 0.50 and 1.60 for predicting no change"}}, "known_limit": "Against 12 measured cases on GaN and SiC, ten of this method's conduction edges were within about 0.8 eV, as often high as low. MgO's was about 3 eV too low, and that of an oxide of Al and Ti 1.5 eV too high. So a change in the barrier for electrons between insulators was no better than predicting none.", "caveats": ["By our own rule, a cell is partly crystallised if its cations' strongest Bragg peak is over half a perfect crystal's. Glassy ones have 0.15 to 0.4 of it, and some lie between.", "The hybrid's gaps of these glasses can miss those of real films by about 2 eV either way. Silica's is 9.9 eV against a measured 8.9 (Afanas'ev and Stesmans, 2000), and MgO's barriers on GaN are 2.3 eV for holes and 0.1 for electrons, against a measured 1.2 and 2.8 (Supardan and colleagues, 2019)."], "quench_ps": 14.7, "partly_crystallised": false, "density_g_cm3": 7.984, "optical_permittivity_zz": 3.802, "gap_ev": {"r2scan": 4.697, "hse06": 5.822, "dielectric_dependent_pbe0": 6.717, "dielectric_dependent_pbe0_with_vibrations": 6.364}, "cations": {"B": {"anions_around": 3.125, "median_bond_angstrom": 1.376}, "Hf": {"anions_around": 6.531, "median_bond_angstrom": 2.108}}, "largest_force_left_ev_angstrom": 0.06, "structure_from_learned_potential": {"lattice_angstrom": [[11.346, 0.0, 0.0], [0.0, 11.346, 0.0], [0.0, 0.0, 11.346]], "sites_fractional": [["O", 0.6657, 0.2844, 0.3406], ["O", 0.8494, 0.1196, 0.2886], ["O", 0.1928, 0.1726, 0.1275], ["O", 0.6287, 0.2699, 0.571], ["Hf", 0.5418, 0.2278, 0.0472], ["Hf", 0.5759, 0.3834, 0.8013], ["B", 0.144, 0.1534, 0.5685], ["Hf", 0.9014, 0.4435, 0.7464], ["O", 0.5792, 0.2088, 0.8634], ["O", 0.9038, 0.3155, 0.6087], ["O", 0.6785, 0.1315, 0.1259], ["Hf", 0.4065, 0.7949, 0.291], ["O", 0.4038, 0.1, 0.0339], ["O", 0.4458, 0.358, 0.9591], ["B", 0.8424, 0.9237, 0.6648], ["Hf", 0.3543, 0.9665, 0.5074], ["B", 0.3491, 0.4246, 0.9835], ["O", 0.0799, 0.422, 0.7742], ["O", 0.08, 0.0257, 0.3247], ["Hf", 0.4662, 0.1232, 0.7575], ["O", 0.5551, 0.4809, 0.6523], ["Hf", 0.3377, 0.1226, 0.218], ["O", 0.0998, 0.7714, 0.8023], ["Hf", 0.2211, 0.0873, 0.9689], ["O", 0.7378, 0.7518, 0.5037], ["O", 0.37, 0.1119, 0.3899], ["Hf", 0.5403, 0.1931, 0.442], ["O", 0.6825, 0.3349, 0.0604], ["O", 0.1098, 0.21, 0.895], ["O", 0.0671, 0.4614, 0.1462], ["O", 0.6696, 0.0601, 0.3974], ["O", 0.2718, 0.8271, 0.412], ["O", 0.2851, 0.4257, 0.1967], ["Hf", 0.0212, 0.9589, 0.4787], ["O", 0.3761, 0.839, 0.6317], ["O", 0.0887, 0.9837, 0.0339], ["O", 0.627, 0.9435, 0.0524], ["O", 0.4944, 0.9074, 0.4069], ["O", 0.0915, 0.6697, 0.2626], ["Hf", 0.6746, 0.8746, 0.3963], ["Hf", 0.1453, 0.8133, 0.9729], ["Hf", 0.2259, 0.3082, 0.7815], ["O", 0.6052, 0.5177, 0.9147], ["Hf", 0.1844, 0.6583, 0.4305], ["O", 0.2391, 0.3797, 0.9635], ["O", 0.3187, 0.634, 0.2865], ["O", 0.4173, 0.3062, 0.7145], ["O", 0.037, 0.5543, 0.4508], ["Hf", 0.3909, 0.4469, 0.5905], ["O", 0.748, 0.378, 0.8076], ["Hf", 0.6808, 0.6121, 0.2727], ["Hf", 0.6122, 0.629, 0.556], ["Hf", 0.9883, 0.0418, 0.1814], ["O", 0.3734, 0.9495, 0.1935], ["O", 0.9237, 0.3883, 0.9478], ["O", 0.2888, 0.4818, 0.7349], ["O", 0.8396, 0.6154, 0.3656], ["O", 0.9516, 0.2178, 0.1249], ["Hf", 0.9568, 0.5096, 0.2852], ["B", 0.7995, 0.0804, 0.3982], ["O", 0.3633, 0.5424, 0.0131], ["Hf", 0.2097, 0.5774, 0.1209], ["O", 0.5052, 0.7638, 0.9194], ["Hf", 0.7873, 0.2758, 0.2122], ["O", 0.037, 0.7838, 0.4809], ["O", 0.9882, 0.6061, 0.6904], ["O", 0.9194, 0.6595, 0.1589], ["O", 0.1492, 0.6131, 0.9476], ["Hf", 0.7705, 0.4778, 0.9942], ["O", 0.7035, 0.6412, 0.08], ["O", 0.5069, 0.9753, 0.8429], ["O", 0.8691, 0.7998, 0.6691], ["Hf", 0.1522, 0.5949, 0.7682], ["Hf", 0.9037, 0.6647, 0.5304], ["O", 0.6201, 0.7152, 0.7044], ["O", 0.3022, 0.1393, 0.814], ["B", 0.3474, 0.7253, 0.6118], ["O", 0.9672, 0.7921, 0.9853], ["O", 0.2836, 0.5056, 0.4564], ["O", 0.9718, 0.8496, 0.2071], ["O", 0.846, 0.9606, 0.4225], ["Hf", 0.5243, 0.6275, 0.0304], ["B", 0.9233, 0.214, 0.546], ["Hf", 0.4008, 0.4652, 0.3074], ["B", 0.9987, 0.7343, 0.2123], ["Hf", 0.7518, 0.3666, 0.4882], ["Hf", 0.8152, 0.7982, 0.0843], ["O", 0.1962, 0.2456, 0.6191], ["O", 0.7678, 0.8076, 0.9046], ["O", 0.7962, 0.5228, 0.5966], ["O", 0.4386, 0.347, 0.4435], ["Hf", 0.0582, 0.321, 0.0308], ["O", 0.488, 0.767, 0.137], ["O", 0.4615, 0.2461, 0.2072], ["Hf", 0.9199, 0.7347, 0.8238], ["O", 0.8245, 0.9823, 0.0958], ["O", 0.8848, 0.3617, 0.3562], ["O", 0.8512, 0.5805, 0.8652], ["O", 0.2857, 0.9204, 0.9348], ["O", 0.7235, 0.7988, 0.2474], ["B", 0.7091, 0.0211, 0.0912], ["O", 0.5325, 0.5302, 0.1988], ["O", 0.4282, 0.6409, 0.5753], ["O", 0.8259, 0.1708, 0.491], ["O", 0.4732, 0.0793, 0.5879], ["Hf", 0.449, 0.908, 0.0194], ["O", 0.6464, 0.5028, 0.4208], ["O", 0.5572, 0.704, 0.3733], ["Hf", 0.6307, 0.8489, 0.8037], ["O", 0.936, 0.9904, 0.6358], ["O", 0.0301, 0.1612, 0.5221], ["O", 0.8091, 0.4621, 0.1779], ["O", 0.7314, 0.9552, 0.6967], ["O", 0.2402, 0.7519, 0.1043], ["O", 0.187, 0.0392, 0.5542], ["O", 0.2308, 0.6831, 0.6153]]}, "structure_after_r2scan": {"lattice_angstrom": [[11.325, 0.079, 0.082], [0.079, 11.382, -0.031], [0.082, -0.031, 11.318]], "sites_fractional": [["O", 0.6654, 0.2811, 0.3448], ["O", 0.846, 0.1176, 0.2896], ["O", 0.194, 0.1762, 0.1274], ["O", 0.6271, 0.2694, 0.5775], ["Hf", 0.5424, 0.2301, 0.0462], ["Hf", 0.5801, 0.3828, 0.7978], ["B", 0.1425, 0.1514, 0.5692], ["Hf", 0.9032, 0.4449, 0.7441], ["O", 0.5831, 0.2104, 0.8625], ["O", 0.9034, 0.3143, 0.6082], ["O", 0.6758, 0.1311, 0.1271], ["Hf", 0.4072, 0.7943, 0.2914], ["O", 0.4063, 0.1, 0.0371], ["O", 0.4461, 0.3583, 0.9583], ["B", 0.8412, 0.9245, 0.6656], ["Hf", 0.3549, 0.9661, 0.5077], ["B", 0.349, 0.4265, 0.9824], ["O", 0.0808, 0.4229, 0.7726], ["O", 0.0792, 0.0242, 0.3232], ["Hf", 0.4722, 0.1244, 0.7575], ["O", 0.5574, 0.4823, 0.6514], ["Hf", 0.3384, 0.1257, 0.2188], ["O", 0.1009, 0.7714, 0.8018], ["Hf", 0.2228, 0.0891, 0.9697], ["O", 0.7378, 0.7531, 0.5046], ["O", 0.3714, 0.1133, 0.3908], ["Hf", 0.5402, 0.1917, 0.4475], ["O", 0.6835, 0.3341, 0.0621], ["O", 0.1128, 0.212, 0.8954], ["O", 0.0664, 0.4606, 0.147], ["O", 0.6691, 0.0591, 0.4025], ["O", 0.2713, 0.828, 0.4133], ["O", 0.2851, 0.4287, 0.194], ["Hf", 0.022, 0.9571, 0.4781], ["O", 0.3739, 0.8381, 0.6313], ["O", 0.0876, 0.9874, 0.0328], ["O", 0.6264, 0.9427, 0.0532], ["O", 0.4946, 0.908, 0.4047], ["O", 0.0894, 0.6691, 0.2613], ["Hf", 0.6758, 0.8742, 0.3967], ["Hf", 0.1444, 0.8164, 0.9714], ["Hf", 0.2284, 0.308, 0.7809], ["O", 0.6062, 0.5151, 0.9142], ["Hf", 0.1846, 0.6582, 0.4286], ["O", 0.239, 0.383, 0.9629], ["O", 0.3183, 0.635, 0.2859], ["O", 0.419, 0.3063, 0.7127], ["O", 0.0383, 0.5532, 0.4494], ["Hf", 0.3937, 0.448, 0.5892], ["O", 0.7522, 0.3776, 0.8079], ["Hf", 0.6827, 0.6096, 0.2701], ["Hf", 0.612, 0.6299, 0.5541], ["Hf", 0.9845, 0.0387, 0.1821], ["O", 0.3726, 0.9508, 0.1957], ["O", 0.9253, 0.3876, 0.9515], ["O", 0.2901, 0.4815, 0.7343], ["O", 0.8404, 0.6176, 0.3653], ["O", 0.95, 0.216, 0.1263], ["Hf", 0.9565, 0.5078, 0.2867], ["B", 0.7986, 0.079, 0.4007], ["O", 0.3636, 0.5441, 0.0108], ["Hf", 0.2072, 0.5784, 0.1182], ["O", 0.5054, 0.764, 0.9188], ["Hf", 0.7861, 0.2745, 0.213], ["O", 0.0359, 0.7824, 0.4804], ["O", 0.989, 0.6069, 0.689], ["O", 0.9176, 0.6591, 0.1571], ["O", 0.1475, 0.6138, 0.9468], ["Hf", 0.7714, 0.4764, 0.9944], ["O", 0.7022, 0.6411, 0.0778], ["O", 0.5072, 0.9772, 0.8442], ["O", 0.8683, 0.8008, 0.671], ["Hf", 0.1525, 0.594, 0.7669], ["Hf", 0.9035, 0.6651, 0.53], ["O", 0.6184, 0.7166, 0.7023], ["O", 0.3088, 0.1414, 0.8173], ["B", 0.3459, 0.7252, 0.6099], ["O", 0.9659, 0.7953, 0.9843], ["O", 0.2859, 0.5059, 0.4562], ["O", 0.9702, 0.8484, 0.2075], ["O", 0.8472, 0.9593, 0.4227], ["Hf", 0.5239, 0.6275, 0.0285], ["B", 0.9227, 0.2127, 0.5452], ["Hf", 0.4009, 0.4635, 0.3048], ["B", 0.9956, 0.7326, 0.2117], ["Hf", 0.7505, 0.3654, 0.4901], ["Hf", 0.8123, 0.7982, 0.0827], ["O", 0.1945, 0.2419, 0.6212], ["O", 0.7661, 0.8053, 0.9041], ["O", 0.7979, 0.523, 0.5959], ["O", 0.441, 0.347, 0.4431], ["Hf", 0.0585, 0.319, 0.0341], ["O", 0.4874, 0.767, 0.1364], ["O", 0.458, 0.2522, 0.2057], ["Hf", 0.9203, 0.7342, 0.824], ["O", 0.823, 0.9816, 0.0952], ["O", 0.8832, 0.3608, 0.3566], ["O", 0.8533, 0.5798, 0.8658], ["O", 0.2867, 0.9218, 0.9362], ["O", 0.7227, 0.7975, 0.2469], ["B", 0.7074, 0.0208, 0.0918], ["O", 0.5324, 0.532, 0.1978], ["O", 0.4282, 0.6404, 0.5743], ["O", 0.825, 0.1696, 0.4925], ["O", 0.4737, 0.0754, 0.5886], ["Hf", 0.4482, 0.9086, 0.0212], ["O", 0.6491, 0.5019, 0.4193], ["O", 0.5581, 0.7035, 0.3748], ["Hf", 0.6299, 0.8483, 0.8038], ["O", 0.9351, 0.9903, 0.636], ["O", 0.0303, 0.1601, 0.5204], ["O", 0.805, 0.4633, 0.1813], ["O", 0.7294, 0.957, 0.6974], ["O", 0.2377, 0.7525, 0.1017], ["O", 0.1862, 0.0375, 0.5547], ["O", 0.2296, 0.6832, 0.6137]]}, "run_times": ["r²SCAN and HSE06 on the channel's crystal in our DFT code (4 atoms): 11 s on 16 vCPUs (Intel Xeon).", "melt, quench and vibrations of the glass with PET-MAD, 6 runs (116 atoms): 1,076 to 4,463 s each on 4 vCPUs (AMD EPYC, Intel Xeon).", "r²SCAN relaxation of the glass in our DFT code, 6 runs (116 atoms): 196 to 1,174 s each on 16 vCPUs (AMD EPYC, Intel Xeon).", "levels of the glass in our DFT code, once with HSE06 and twice with dielectric-dependent PBE0, 6 runs (116 atoms): 834 to 1,668 s each on 16 vCPUs (Intel Xeon).", "melt and quench of the insulator on the channel with PET-MAD, 10 runs (293 atoms): 822 to 1,838 s each on 16 vCPUs (AMD EPYC, Intel Xeon).", "r²SCAN relaxation of the stack in our DFT code, 10 runs (383 atoms): 527 to 938 s each on 16 vCPUs (AMD EPYC, Intel Xeon)."]}